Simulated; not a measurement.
{"formula": "Ga2GeO5", "space_group": "Cmcm", "property": "point defect", "of": {"defect": "Ge on Ga's site"}, "method": {"name": "HSE06 supercell at one k-point, with the atoms held where r²SCAN left them after a search in PBEsol, and corrected for its size", "program": "VASP 6.6.1, with our DFT code for the band gap and the permittivities, and pydefect 0.10.1 for the correction"}, "notes": ["Charges from +1 to −1 were calculated, in a supercell of 80 atoms whose images lie 9.6 Å apart. There, at one mean-value k-point, away from Γ, VASP relaxed eleven defect structures with PBEsol, and then, with r²SCAN, the best at each charge that the defect held. A relaxation stops, often at its first step in the second functional, once it is predicted to gain under 4 meV more in the first or 8 meV in the second, and that gain is counted. One that runs out of steps may have up to 50 meV left. The size correction (after Kumagai and Oba) uses a static permittivity of 10 to 36 by axis.", "Only the nearest neighbours are listed, so longer bonds may be left out.", "The remaining notes are on the crystal's structure and ground state.", "The gap in r²SCAN is typically 20 to 30% too narrow, by our tests."], "caution": "Some of these results are doubtful; see the notes after them.", "values": {"host_band_gap_eV": 4.55, "stable_charges": [1, 0], "further_charges_may_be_stable": true, "transition_levels": [{"charges": "+1/0", "above_valence_band_eV": 4.53, "below_conduction_band_eV": 0.02, "kind": "shallow donor"}]}, "structure": {"cell": {"a": 3.65, "b": 9.767, "c": 9.594}, "sites": [["Ga", "8f", 0, 0.133, 0.0678], ["Ge", "4c", 0, 0.8149, 0.25], ["O", "4c", 0, 0.2566, 0.25], ["O", "8f", 0, 0.0549, 0.6157], ["O", "8f", 0, 0.3112, 0.589]], "relaxed_in": "r²SCAN", "starting_structure": "a calculated one from the Alexandria database"}, "ground_state": {"method": "r²SCAN", "program": "our DFT code", "energy_above_hull_meV_per_atom": 56, "magnetic_order": "none"}, "notes_on_the_results": {"notes": ["VASP then ran HSE06 on three of the defect's structures and on the perfect cell, with the atoms held. Those are the states that were stable in r²SCAN or might become so, and the hybrid hasn't tested any other charge. The valence-band top is the perfect cell's highest level, moved by r²SCAN's step from its k-point to the true top, and the gap of 4.5 eV is HSE06's by our DFT code.", "As the Fermi level rises through the gap, the defect's charge goes from +1 to 0. (+1/0) is shallow: no deeper state of its electron was found, and a hydrogen-like model with a calculated band mass of 0.28 free-electron masses binds it by roughly 0.016 eV. No negative state was found to be stable in the gap (but no starting structure put a second electron into the first one's distortion).", "Counting from the valence-band top, the study from r²SCAN's energies, in the same gap, has (+1/0) at 4.43 eV. That study's energy at a charge of 0 isn't plain r²SCAN's, whose self-interaction tends to spread a carrier. The trapped electron's energy is taken from its orbital, as calculated in the same structure without that carrier. Not all of that study's levels are settled.", "At a charge of +1, it has 6 O at 1.85 to 2.15 Å, where Ga had 6 O at 1.89 to 2.30 Å.", "At a charge of −1 the extra electrons spread widely from each of the search's usual starting structures that settled in PBEsol, whose conduction band lies too low. So four distorted starting structures were relaxed again at a k-point where that band lies 1.17 eV higher. The lowest structure that kept those electrons localised was relaxed in r²SCAN at the usual k-point, and kept them there too.", "A shallow level's depth isn't the hybrid's own, since the model takes its mass and permittivity from the study in r²SCAN. HSE06 often makes so wide a gap too narrow, by a few tenths of an eV or, in the widest, by over 2 eV, so levels may lie further from one edge or both than is given, and one just inside the true gap may be missed."], "on_the_method": {"known_error": "This sort of defect wasn't checked systematically, but donors' levels deeper than 0.1 eV were 0.3 eV from measured ones on average, and anion vacancies' 0.5 eV."}}, "run_times": {"this_property": ["Our DFT code, r²SCAN single point (16 atoms, 81 k-points): 7 s on 4 vCPUs (AMD EPYC).", "Our DFT code, HSE06 single point with band energies (16 atoms, 30 k-points, bands at 3 k-points): 43 s on 16 vCPUs (AMD EPYC).", "Our DFT code, r²SCAN single point with band energies (16 atoms, 108 k-points, bands at 4 k-points): 9 s on 4 vCPUs (AMD EPYC).", "Our DFT code, r²SCAN DFPT Γ-point phonons, permittivity and Born charges with their ground state (16 atoms, 81 k-points, further k-points of its own for the field's response): 37 s on 16 vCPUs (AMD EPYC).", "pydefect, finite-size charge corrections, 20 runs: 2 to 5 s each on 4 vCPUs (AMD EPYC), summing to 74 s.", "Its runs, timed or not, include those on the perfect crystal, and the semilocal search for the defect's structures."]}}